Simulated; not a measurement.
{"formula": "Sr5(PO4)3F", "space_group": "P6_3/m", "property": "core-level binding energy in X-ray photoemission", "of": {"line": "Sr 3d5/2"}, "method": {"name": "HSE06 without the valence electrons' spin–orbit coupling, with a core electron taken out of one atom in a supercell of 84 atoms, and the valence electrons relaxed (ΔSCF)", "program": "dft", "known_error": "In our tests without moments, this calculation in HSE06 put 15 measured lines of elements past Ti too low by 0.4 to 2.8 eV, so only differences between one element's crystals should be set against measurements."}, "notes": ["The hole leaves the supercell charged. The DFT code adds 0.66 eV for its periodic images, with the electrons' permittivity of 2.7 that it gives in r²SCAN.", "Counted from the valence band's top, an energy tells as much of that top as of the atom's charge, and a spectrum that is counted from the Fermi level would lie higher.", "The sites of Sr are numbered as the structure lists them, and a value without a site is the mean over its atoms.", "The energies are the calculation's own, with no measured line to set their scale. In the supercell, the DFT code's search for a lower state of the electrons was off. Satellites, vibrations and surfaces are left out.", "The remaining notes are on the crystal's structure and ground state.", "The gap in r²SCAN is typically 20 to 30% too narrow, by our tests."], "structure": {"cell": {"a": 9.725, "c": 7.299}, "sites": [["Sr", "4f", "1/3", "2/3", -0.0003], ["Sr", "6h", 0.0143, 0.2545, 0.25], ["P", "6h", 0.4001, 0.3679, 0.25], ["O", "6h", 0.1494, 0.6688, 0.25], ["O", "6h", 0.5362, 0.1197, 0.25], ["O", "12i", 0.0845, 0.3448, 0.5789], ["F", "2a", 0, 0, 0.25]], "relaxed_in": "r²SCAN", "starting_structure": "a measured one from the Crystallography Open Database"}, "values": {"binding_energy_from_the_valence_band_top_eV": 129.47, "binding_energy_from_the_valence_band_top_by_site_eV": {"Sr1": 129.42, "Sr2": 129.5}, "counted_from": "the valence band's top"}, "ground_state": {"method": "r²SCAN", "program": "dft", "energy_above_hull_meV_per_atom": 0, "magnetic_order": "none"}, "notes_on_the_results": {"notes": ["The same calculation in plain r²SCAN gives a mean of 131.60 eV. Part of that difference is the core's own, and alike in all of the element's crystals."]}, "run_times": {"this_property": ["HSE06 single point (42 atoms, 16 k-points): 46 s on 16 vCPUs (AMD EPYC).", "r²SCAN DFPT permittivity and Born charges with their ground state (42 atoms, 36 k-points, further k-points of its own for the field's response): 39 s on 16 vCPUs (AMD EPYC).", "pydefect, image-charge correction: 2 s on 4 vCPUs (AMD EPYC).", "HSE06 ΔSCF core-level binding energy from a ground state and a spin-polarised core-hole run, 2 runs (84 atoms, 2×2×2 k-mesh): 27 to 29 min each on 32 vCPUs.", "r²SCAN single point (42 atoms, 16 k-points): 18 s on 4 vCPUs (AMD EPYC).", "r²SCAN ΔSCF core-level binding energy from a ground state and a spin-polarised core-hole run, 2 runs (84 atoms, 2×2×2 k-mesh): 90 s to 2.3 min each on 16 vCPUs (AMD EPYC).", "Together these used 31 vCPU-hours."]}}